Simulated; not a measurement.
{"guest": "Si", "face": "MnP-type RhSi(011)", "about": "Si in place of Rh, from the face inwards. That bears on whether it gathers at the face of a growing film of RhSi, or is buried in it. The face was cut from the crystal with a = 5.57, b = 3.11, c = 6.39 Å, with Si outermost.", "method": "Plane-wave PAW DFT in VASP 6.6.1, with its usual datasets at 450 eV. rev-vdW-DF2 made the structures, from the proposals of the learned potential PET-MAD. RPBE, BEEF-vdW and r²SCAN+rVV10 are single points on those, with all lengths scaled to each one's own lattice. The face is an ideal one, in a small cell with no other defect, and energies are electronic unless they say otherwise. The slab is Rh32Si32, 9.8 Å thick with its lowest 20 atoms held, in a cell of 0.79 nm² by 23.6 Å. Its k-mesh is 3×3 for structures and 4×4 shifted for energies, which are extrapolated from a Gaussian smearing of 0.2 eV, and have a dipole correction. The slab's runs have no spin, and each state was tested for a magnet from one start in rev-vdW-DF2. Against rev-vdW-DF2's, lengths are +0.8% in RPBE, +0.5% in BEEF-vdW, -0.5% in r²SCAN+rVV10. The guest is counted from solid Si, and the atom that it replaces from solid Rh, which needn't be in equilibrium with this compound.", "search": "One Rh atom was replaced in each of 3 of its planes. At each site, PET-MAD relaxed 32 starts up to 1.5 Å off the site, and DFT the lowest one or two that stayed within 2.4 Å of it and left the other atoms on theirs. Any structure in which whole planes of the film had slid was set aside, even if lower, since these values are for the unfaulted film. The guest may be lower between the atoms, on top of the face, or where a neighbour has filled the site, none of which is sought here, and nor is any barrier.", "known_errors": ["Our check against measurements, mostly quoted ones, had only lone atoms in pure metals, with no halogen and only two on a lattice site. It added the interstitials' zero-point energies. For the deepest H's energy against the enthalpy of solution in the bulk, in 14 cases (H), rev-vdW-DF2 was off by a mean 0.11 eV (24% of their mean size), and by 21% in the changes between them, which met our mark. The first figure is 42% in RPBE, 52% in BEEF-vdW and 23% in r²SCAN+rVV10. For the face's state against the deepest, beside the enthalpy of segregation, in 15 cases (C, S, Si and H), rev-vdW-DF2 was off by a mean 0.29 eV (23% of their mean size), and by 56% in the changes between them, which missed our mark. The first figure is 25% in RPBE, 25% in BEEF-vdW and 30% in r²SCAN+rVV10. Those on a lattice site were off by 0.70 eV (50%) and 0.75 eV (79%), against measurements that we had marked beforehand as weak.", "In random samples, the differences between a case's states and tops moved by a mean 0.01 eV (1% of their mean size) and at most 0.10 eV, in 174 cases, with two more k-points each way in rev-vdW-DF2. Lone atoms' formation energies then moved by a mean 0.01 eV (1% of their mean size) and at most 0.14 eV, in 171 cases. The Bader charges' grid wasn't tested.", "Our DFT code, a second code with its own datasets, differed on the energies between states and tops by a mean 0.02 eV (1% of their mean size) and at most 0.14 eV, in 122 cases, and in r²SCAN+rVV10 by a mean 0.02 eV (1% of their mean size) and at most 0.15 eV, in 122 cases. It didn't repeat the formation energies.", "On lattice sites, a larger slab moved those differences in rev-vdW-DF2 by a mean 0.11 eV (13% of their mean size) and at most 0.53 eV, in 18 cases, and the formation energies by a mean 0.09 eV (5% of their mean size) and at most 0.59 eV, in 20 cases.", "Between the atoms, a larger slab moved those differences in rev-vdW-DF2 by a mean 0.08 eV (4% of their mean size) and at most 0.37 eV, in 9 cases, and the formation energies by a mean 0.05 eV (4% of their mean size) and at most 0.20 eV, in 9 cases.", "With three times the starts, on the same potential, 1 of 119 states and 1 of 15 tops were new or over 0.05 eV lower."], "sites": [{"site_under_the_outermost_atoms_Å": 0.5, "the_guest_lies": "beside or over the vacancy, rather than in it", "formation_energy_eV": {"rev-vdW-DF2": 1.79, "RPBE": 1.96, "BEEF-vdW": 2.0, "r²SCAN+rVV10": 2.06, "range": "0.27 eV, 14% of their mean size", "signs": "agree"}, "energy_over_that_at_3.3_Å_eV": {"rev-vdW-DF2": -0.58, "RPBE": -0.44, "BEEF-vdW": -0.49, "r²SCAN+rVV10": -0.57, "range": "0.14 eV, 27% of their mean size", "signs": "agree"}, "in_rev-vdW-DF2": {"move_off_the_site_Å": 0.95, "height_over_the_clean_face's_outermost_atoms_Å": 0.24, "nearest_neighbours_Å": {"Rh": [2.4], "Si": [2.45, 2.58, 2.7, 2.78]}, "bader_charge_e": 0.24, "largest_move_of_a_film_atom_Å": 0.34, "it_and_its_neighbours_Å": "Si 0.00 0.00 0.24; Rh 1.74 1.42 -0.60; Si 0.46 -2.39 -0.08; Si -0.53 1.88 -1.45; Si 1.97 -0.84 -1.40; Si -2.57 -1.04 0.03"}}, {"site_under_the_outermost_atoms_Å": 0.8, "the_guest_lies": "in the site", "formation_energy_eV": {"rev-vdW-DF2": 1.84, "RPBE": 2.0, "BEEF-vdW": 2.02, "r²SCAN+rVV10": 2.04, "range": "0.20 eV, 10% of their mean size", "signs": "agree"}, "energy_over_that_at_3.3_Å_eV": {"rev-vdW-DF2": -0.53, "RPBE": -0.4, "BEEF-vdW": -0.47, "r²SCAN+rVV10": -0.59, "range": "0.19 eV, 38% of their mean size", "signs": "agree"}, "in_rev-vdW-DF2": {"move_off_the_site_Å": 0.29, "height_over_the_clean_face's_outermost_atoms_Å": -0.85, "nearest_neighbours_Å": {"Si": [2.47, 2.56, 2.56, 2.65, 2.82], "Rh": [2.63, 2.65, 2.73, 2.77]}, "bader_charge_e": 0.19, "largest_move_of_a_film_atom_Å": 0.42, "it_and_its_neighbours_Å": "Si 0.00 0.00 -0.85; Si 2.33 0.52 -1.46; Si -1.14 2.22 -1.40; Si -1.29 -1.35 -2.60; Rh 1.00 -0.78 -3.15; Rh -2.08 -1.57 -0.40; Si 0.01 -2.37 0.34; Rh 2.13 -1.67 -0.50; Rh 1.13 2.51 -0.50; Si -2.45 0.63 0.40"}}, {"site_under_the_outermost_atoms_Å": 3.3, "the_guest_lies": "in the site", "formation_energy_eV": {"rev-vdW-DF2": 2.37, "RPBE": 2.39, "BEEF-vdW": 2.49, "r²SCAN+rVV10": 2.63, "range": "0.26 eV, 11% of their mean size", "signs": "agree"}, "in_rev-vdW-DF2": {"move_off_the_site_Å": 0.23, "height_over_the_clean_face's_outermost_atoms_Å": -3.17, "nearest_neighbours_Å": {"Si": [2.48, 2.57, 2.6, 2.61, 2.68, 2.73], "Rh": [2.54, 2.6, 2.63]}, "bader_charge_e": 0.28, "largest_move_of_a_film_atom_Å": 0.4, "it_and_its_neighbours_Å": "Si 0.00 0.00 -3.17; Si -2.16 -0.47 -4.30; Rh -0.71 0.87 -0.89; Si 1.38 0.51 -5.27; Rh -0.98 -2.40 -3.42; Si 0.29 2.48 -2.44; Si -0.75 -1.50 -1.16; Rh -1.93 1.78 -3.38; Si 1.28 -2.10 -4.23; Si 2.59 -0.43 -2.44"}}], "doubts": ["Some of these results are doubtful; see the notes after them."], "notes_on_the_results": {"doubts": ["The state at 0.8 Å isn't the lowest that was found. A structure with one of the film's atoms moved by over 1.5 Å lies 0.08 eV lower, in rev-vdW-DF2 on the structures' mesh, and such structures weren't sought for themselves.", "The state at 3.3 Å has a whole plane of the film shifted sideways by 0.3 Å, so its energy may depend on the slab's size."]}, "run_times": ["rev-vdW-DF2 single points on a crystal at several volumes in VASP, 3 runs (1 to 8 atoms): 361 to 872 s each on 16 vCPUs (AMD EPYC).", "RPBE single points on a crystal at several volumes in VASP, 3 runs (1 to 8 atoms): 23 to 295 s each on 16 vCPUs (AMD EPYC, Intel Xeon).", "BEEF-vdW single points on a crystal at several volumes in VASP, 3 runs (1 to 8 atoms): 242 to 846 s each on 16 vCPUs (AMD EPYC, Intel Xeon).", "r²SCAN+rVV10 single points on a crystal at several volumes in VASP, 3 runs (1 to 8 atoms): 82 to 819 s each on 16 vCPUs (AMD EPYC).", "a search with the learned potential PET-MAD, 4 runs (64 atoms): 43 to 85 s each on 16 vCPUs (AMD EPYC, Intel Xeon).", "rev-vdW-DF2 relaxation of a slab in VASP, with the learned potential PET-MAD choosing the steps, 9 runs (64 atoms): 809 to 1,871 s each on 16 vCPUs (AMD EPYC, Intel Xeon).", "rev-vdW-DF2 single point on a slab in VASP, with Bader's charges by critic2, 4 runs (64 atoms): 581 to 755 s each on 16 vCPUs (AMD EPYC, Intel Xeon).", "RPBE, BEEF-vdW and r²SCAN+rVV10 single points on a slab in VASP, 4 runs (64 atoms): 2,163 to 3,803 s each on 16 vCPUs (AMD EPYC, Intel Xeon).", "rev-vdW-DF2 test for spin in VASP, 4 runs (64 atoms): 1,634 to 2,791 s each on 16 vCPUs (AMD EPYC)."]}